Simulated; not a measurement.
{"material": "amorphous Ho₀.₉Zr₀.₁O₁.₅₅ on 4H-SiC", "family": "amorphous insulators on GaN and silicon carbide", "design": {"channel": "4H-SiC", "host": "Ho", "guest": "Zr", "share": 0.1, "nitrogen": 0}, "what": "one periodic stack of partly crystallised Ho₀.₉Zr₀.₁O₁.₅₅ and 4H-SiC(0001), with two interfaces", "formula": "Ho32Zr4C120H24O68Si120", "method": "Quenched from the melt with the learned potential PET-MAD, and partly relaxed in r²SCAN (our DFT code) with the channel's inner planes held. The barriers use this stack's line-up, HSE06 edges for the channel, and dielectric-dependent PBE0 edges for the vibrating glass. The channel is two mirrored halves, whose backs are capped with hydrogen and face each other across a gap.", "check_against_measurements": {"summary": "Barriers for holes were compared with 18 photoemission values from three groups, mostly of simple oxides on GaN. A change of insulator within one group's values was 0.63 eV off, against 1.03 eV for predicting no change, but among the metal oxides alone it was hardly better than predicting no change. Barriers for electrons failed the same check (1.6 eV off, no better than no change), and oxynitrides, the interface's own dipole and the other properties are unchecked.", "properties": {"barrier for holes": {"bar": "missed, with an error in a change of 0.63 eV, where 0.5 was allowed and predicting no change gives 1.03", "least_change_taken_as_resolved": "0.65 eV"}}, "failed": {"barrier for electrons": "an error in a change of 1.63 eV, against a bar of 0.50 and 1.60 for predicting no change"}}, "known_limit": "Against 12 measured cases on GaN and SiC, ten of this method's conduction edges were within about 0.8 eV, as often high as low. MgO's was about 3 eV too low, and that of an oxide of Al and Ti 1.5 eV too high. So a change in the barrier for electrons between insulators was no better than predicting none. Where our DFT code holds a lanthanide's 4f shell in the core, it uses pslibrary's PAW files with an added f projector. That projector was set by agreement with VASP, so a repeat in VASP isn't wholly independent.", "caveats": ["The learned potential treated Ho as Y. DFT has Ho with its 4f shell in the core, so the edges leave out any 4f levels.", "By our own rule, a cell is partly crystallised if its cations' strongest Bragg peak is over half a perfect crystal's. Glassy ones have 0.15 to 0.4 of it, and some lie between.", "The hybrid's gaps of these glasses can miss those of real films by about 2 eV either way. Silica's is 9.9 eV against a measured 8.9 (Afanas'ev and Stesmans, 2000), and MgO's barriers on GaN are 2.3 eV for holes and 0.1 for electrons, against a measured 1.2 and 2.8 (Supardan and colleagues, 2019)."], "quench_ps": 13.8, "partly_crystallised": true, "strongest_bragg_peak_of_the_cations": 0.508, "barriers_ev": {"electrons": 0.212, "holes": 2.371}, "r2scan_gap_at_one_k_point_ev": 1.099, "largest_force_left_ev_angstrom": 0.151, "structure_from_learned_potential": {"lattice_angstrom": [[9.228, 5.328, 0.0], [-9.228, 5.328, 0.0], [0.0, 0.0, 44.93]], "sites_fractional": [["Si", 0.9918, 0.4958, 0.6106], ["Si", 0.1637, 0.833, 0.6123], ["Si", 0.9957, 0.9974, 0.6091], ["Si", 0.1698, 0.3438, 0.6104], ["Si", 0.3358, 0.6709, 0.6096], ["Si", 0.3243, 0.1669, 0.6109], ["Si", 0.5063, 0.5024, 0.6113], ["Si", 0.664, 0.8341, 0.6108], ["Si", 0.4997, 0.003, 0.611], ["Si", 0.6632, 0.331, 0.6106], ["Si", 0.8348, 0.6702, 0.6089], ["Si", 0.8379, 0.1672, 0.6098], ["C", 0.1638, 0.666, 0.5975], ["C", 0.3304, 0.0003, 0.5976], ["C", 0.1613, 0.1695, 0.5964], ["C", 0.3395, 0.505, 0.5965], ["C", 0.4999, 0.8373, 0.596], ["C", 0.4968, 0.3316, 0.5968], ["C", 0.6677, 0.6696, 0.5961], ["C", 0.8307, 0.9978, 0.5956], ["C", 0.6682, 0.1674, 0.5967], ["C", 0.8284, 0.4993, 0.5962], ["C", 0.002, 0.8347, 0.5957], ["C", 0.0003, 0.3359, 0.5957], ["Si", 0.166, 0.6667, 0.5546], ["Si", 0.3325, 0.9997, 0.5547], ["Si", 0.1656, 0.1673, 0.5542], ["Si", 0.3347, 0.5008, 0.5542], ["Si", 0.5001, 0.8343, 0.554], ["Si", 0.4993, 0.333, 0.5544], ["Si", 0.6665, 0.6671, 0.5541], ["Si", 0.8326, 0.9993, 0.5538], ["Si", 0.6669, 0.1668, 0.5543], ["Si", 0.8322, 0.4995, 0.554], ["Si", 0.0008, 0.8337, 0.5538], ["Si", 0.0001, 0.3338, 0.554], ["C", 0.1667, 0.5, 0.54], ["C", 0.3333, 0.8333, 0.54], ["C", 0.1667, 1.0, 0.54], ["C", 0.3333, 0.3333, 0.54], ["C", 0.5, 0.6667, 0.54], ["C", 0.5, 0.1667, 0.54], ["C", 0.6667, 0.5, 0.54], ["C", 0.8333, 0.8333, 0.54], ["C", 0.6667, 1.0, 0.54], ["C", 0.8333, 0.3333, 0.54], ["C", 0.0, 0.6667, 0.54], ["C", 0.0, 0.1667, 0.54], ["Si", 0.1667, 0.5, 0.4979], ["Si", 0.3333, 0.8333, 0.4979], ["Si", 0.1667, 1.0, 0.4979], ["Si", 0.3333, 0.3333, 0.4979], ["Si", 0.5, 0.6667, 0.4979], ["Si", 0.5, 0.1667, 0.4979], ["Si", 0.6667, 0.5, 0.4979], ["Si", 0.8333, 0.8333, 0.4979], ["Si", 0.6667, 1.0, 0.4979], ["Si", 0.8333, 0.3333, 0.4979], ["Si", 0.0, 0.6667, 0.4979], ["Si", 0.0, 0.1667, 0.4979], ["C", 0.1667, 0.6667, 0.4838], ["C", 0.3333, 0.0, 0.4838], ["C", 0.1667, 0.1667, 0.4838], ["C", 0.3333, 0.5, 0.4838], ["C", 0.5, 0.8333, 0.4838], ["C", 0.5, 0.3333, 0.4838], ["C", 0.6667, 0.6667, 0.4838], ["C", 0.8333, 0.0, 0.4838], ["C", 0.6667, 0.1667, 0.4838], ["C", 0.8333, 0.5, 0.4838], ["C", 0.0, 0.8333, 0.4838], ["C", 0.0, 0.3333, 0.4838], ["Si", 0.1667, 0.6667, 0.4418], ["Si", 0.3333, 0.0, 0.4418], ["Si", 0.1667, 0.1667, 0.4418], ["Si", 0.3333, 0.5, 0.4418], ["Si", 0.5, 0.8333, 0.4418], ["Si", 0.5, 0.3333, 0.4418], ["Si", 0.6667, 0.6667, 0.4418], ["Si", 0.8333, 0.0, 0.4418], ["Si", 0.6667, 0.1667, 0.4418], ["Si", 0.8333, 0.5, 0.4418], ["Si", 0.0, 0.8333, 0.4418], ["Si", 0.0, 0.3333, 0.4418], ["C", 1.0, 0.5, 0.4279], ["C", 0.1667, 0.8333, 0.4279], ["C", 0.0, 0.0, 0.4279], ["C", 0.1667, 0.3333, 0.4279], ["C", 0.3333, 0.6667, 0.4279], ["C", 0.3333, 0.1667, 0.4279], ["C", 0.5, 0.5, 0.4279], ["C", 0.6667, 0.8333, 0.4279], ["C", 0.5, 1.0, 0.4279], ["C", 0.6667, 0.3333, 0.4279], ["C", 0.8333, 0.6667, 0.4279], ["C", 0.8333, 0.1667, 0.4279], ["Si", 1.0, 0.5, 0.3858], ["Si", 0.1667, 0.8333, 0.3858], ["Si", 0.0, 0.0, 0.3858], ["Si", 0.1667, 0.3333, 0.3858], ["Si", 0.3333, 0.6667, 0.3858], ["Si", 0.3333, 0.1667, 0.3858], ["Si", 0.5, 0.5, 0.3858], ["Si", 0.6667, 0.8333, 0.3858], ["Si", 0.5, 1.0, 0.3858], ["Si", 0.6667, 0.3333, 0.3858], ["Si", 0.8333, 0.6667, 0.3858], ["Si", 0.8333, 0.1667, 0.3858], ["C", 0.1667, 0.6667, 0.3717], ["C", 0.3333, 0.0, 0.3717], ["C", 0.1667, 0.1667, 0.3717], ["C", 0.3333, 0.5, 0.3717], ["C", 0.5, 0.8333, 0.3717], ["C", 0.5, 0.3333, 0.3717], ["C", 0.6667, 0.6667, 0.3717], ["C", 0.8333, 0.0, 0.3717], ["C", 0.6667, 0.1667, 0.3717], ["C", 0.8333, 0.5, 0.3717], ["C", 0.0, 0.8333, 0.3717], ["C", 0.0, 0.3333, 0.3717], ["H", 0.1667, 0.6667, 0.3479], ["H", 0.3333, 0.0, 0.3479], ["H", 0.1667, 0.1667, 0.3479], ["H", 0.3333, 0.5, 0.3479], ["H", 0.5, 0.8333, 0.3479], ["H", 0.5, 0.3333, 0.3479], ["H", 0.6667, 0.6667, 0.3479], ["H", 0.8333, 0.0, 0.3479], ["H", 0.6667, 0.1667, 0.3479], ["H", 0.8333, 0.5, 0.3479], ["H", 0.0, 0.8333, 0.3479], ["H", 0.0, 0.3333, 0.3479], ["Si", 0.0012, 0.5017, 0.0082], ["Si", 0.1646, 0.8322, 0.9962], ["Si", 0.0017, 0.0041, 0.9997], ["Si", 0.1685, 0.3357, 0.0004], ["Si", 0.3375, 0.6683, 0.9992], ["Si", 0.3351, 0.1706, 0.9981], ["Si", 0.5055, 0.5057, 0.0006], ["Si", 0.6694, 0.8379, 0.9999], ["Si", 0.5007, 0.9999, 0.9975], ["Si", 0.6678, 0.3374, 0.9999], ["Si", 0.8363, 0.6751, 0.0005], ["Si", 0.8321, 0.1647, 0.0014], ["C", 0.1691, 0.6688, 0.0131], ["C", 0.3325, 0.9997, 0.0114], ["C", 0.1687, 0.1697, 0.0138], ["C", 0.3353, 0.5018, 0.0139], ["C", 0.5005, 0.8356, 0.0137], ["C", 0.502, 0.336, 0.0137], ["C", 0.6696, 0.671, 0.0147], ["C", 0.8358, 0.002, 0.0149], ["C", 0.6658, 0.1686, 0.0133], ["C", 0.8346, 0.5041, 0.014], ["C", 0.0042, 0.8377, 0.0135], ["C", 0.0003, 0.3338, 0.0146], ["Si", 0.1682, 0.6684, 0.0564], ["Si", 0.3329, 0.9998, 0.0546], ["Si", 0.1675, 0.167, 0.0557], ["Si", 0.3343, 0.5004, 0.0559], ["Si", 0.5002, 0.834, 0.0556], ["Si", 0.4998, 0.3331, 0.0558], ["Si", 0.6671, 0.6679, 0.0562], ["Si", 0.8334, 0.9996, 0.0563], ["Si", 0.6652, 0.166, 0.0557], ["Si", 0.8327, 0.5006, 0.0569], ["Si", 0.0013, 0.835, 0.0556], ["Si", 0.0002, 0.3327, 0.0572], ["C", 0.1667, 0.5, 0.0699], ["C", 0.3333, 0.8333, 0.0699], ["C", 0.1667, 1.0, 0.0699], ["C", 0.3333, 0.3333, 0.0699], ["C", 0.5, 0.6667, 0.0699], ["C", 0.5, 0.1667, 0.0699], ["C", 0.6667, 0.5, 0.0699], ["C", 0.8333, 0.8333, 0.0699], ["C", 0.6667, 1.0, 0.0699], ["C", 0.8333, 0.3333, 0.0699], ["C", 0.0, 0.6667, 0.0699], ["C", 0.0, 0.1667, 0.0699], ["Si", 0.1667, 0.5, 0.1121], ["Si", 0.3333, 0.8333, 0.1121], ["Si", 0.1667, 1.0, 0.1121], ["Si", 0.3333, 0.3333, 0.1121], ["Si", 0.5, 0.6667, 0.1121], ["Si", 0.5, 0.1667, 0.1121], ["Si", 0.6667, 0.5, 0.1121], ["Si", 0.8333, 0.8333, 0.1121], ["Si", 0.6667, 1.0, 0.1121], ["Si", 0.8333, 0.3333, 0.1121], ["Si", 0.0, 0.6667, 0.1121], ["Si", 0.0, 0.1667, 0.1121], ["C", 0.1667, 0.6667, 0.1261], ["C", 0.3333, 0.0, 0.1261], ["C", 0.1667, 0.1667, 0.1261], ["C", 0.3333, 0.5, 0.1261], ["C", 0.5, 0.8333, 0.1261], ["C", 0.5, 0.3333, 0.1261], ["C", 0.6667, 0.6667, 0.1261], ["C", 0.8333, 0.0, 0.1261], ["C", 0.6667, 0.1667, 0.1261], ["C", 0.8333, 0.5, 0.1261], ["C", 0.0, 0.8333, 0.1261], ["C", 0.0, 0.3333, 0.1261], ["Si", 0.1667, 0.6667, 0.1681], ["Si", 0.3333, 0.0, 0.1681], ["Si", 0.1667, 0.1667, 0.1681], ["Si", 0.3333, 0.5, 0.1681], ["Si", 0.5, 0.8333, 0.1681], ["Si", 0.5, 0.3333, 0.1681], ["Si", 0.6667, 0.6667, 0.1681], ["Si", 0.8333, 0.0, 0.1681], ["Si", 0.6667, 0.1667, 0.1681], ["Si", 0.8333, 0.5, 0.1681], ["Si", 0.0, 0.8333, 0.1681], ["Si", 0.0, 0.3333, 0.1681], ["C", 1.0, 0.5, 0.182], ["C", 0.1667, 0.8333, 0.182], ["C", 0.0, 0.0, 0.182], ["C", 0.1667, 0.3333, 0.182], ["C", 0.3333, 0.6667, 0.182], ["C", 0.3333, 0.1667, 0.182], ["C", 0.5, 0.5, 0.182], ["C", 0.6667, 0.8333, 0.182], ["C", 0.5, 1.0, 0.182], ["C", 0.6667, 0.3333, 0.182], ["C", 0.8333, 0.6667, 0.182], ["C", 0.8333, 0.1667, 0.182], ["Si", 1.0, 0.5, 0.2242], ["Si", 0.1667, 0.8333, 0.2242], ["Si", 0.0, 0.0, 0.2242], ["Si", 0.1667, 0.3333, 0.2242], ["Si", 0.3333, 0.6667, 0.2242], ["Si", 0.3333, 0.1667, 0.2242], ["Si", 0.5, 0.5, 0.2242], ["Si", 0.6667, 0.8333, 0.2242], ["Si", 0.5, 1.0, 0.2242], ["Si", 0.6667, 0.3333, 0.2242], ["Si", 0.8333, 0.6667, 0.2242], ["Si", 0.8333, 0.1667, 0.2242], ["C", 0.1667, 0.6667, 0.2382], ["C", 0.3333, 0.0, 0.2382], ["C", 0.1667, 0.1667, 0.2382], ["C", 0.3333, 0.5, 0.2382], ["C", 0.5, 0.8333, 0.2382], ["C", 0.5, 0.3333, 0.2382], ["C", 0.6667, 0.6667, 0.2382], ["C", 0.8333, 0.0, 0.2382], ["C", 0.6667, 0.1667, 0.2382], ["C", 0.8333, 0.5, 0.2382], ["C", 0.0, 0.8333, 0.2382], ["C", 0.0, 0.3333, 0.2382], ["H", 0.1667, 0.6667, 0.262], ["H", 0.3333, 0.0, 0.262], ["H", 0.1667, 0.1667, 0.262], ["H", 0.3333, 0.5, 0.262], ["H", 0.5, 0.8333, 0.262], ["H", 0.5, 0.3333, 0.262], ["H", 0.6667, 0.6667, 0.262], ["H", 0.8333, 0.0, 0.262], ["H", 0.6667, 0.1667, 0.262], ["H", 0.8333, 0.5, 0.262], ["H", 0.0, 0.8333, 0.262], ["H", 0.0, 0.3333, 0.262], ["O", 0.9986, 0.0082, 0.9634], ["O", 0.9059, 0.6303, 0.9043], ["Ho", 0.5259, 0.5634, 0.8122], ["O", 0.7548, 0.432, 0.7507], ["O", 0.7375, 0.8063, 0.808], ["O", 0.4976, 0.3641, 0.9089], ["Ho", 0.207, 0.7012, 0.8109], ["O", 0.1424, 0.9139, 0.905], ["Ho", 0.6854, 0.5308, 0.9315], ["O", 0.1766, 0.365, 0.6464], ["O", 0.577, 0.8316, 0.7096], ["O", 0.8842, 0.1519, 0.7042], ["O", 0.9528, 0.8454, 0.8509], ["Ho", 0.7261, 0.5123, 0.6781], ["O", 0.5776, 0.1674, 0.8938], ["O", 0.5771, 0.104, 0.7105], ["O", 0.148, 0.8223, 0.6498], ["O", 0.381, 0.3774, 0.8434], ["O", 0.396, 0.8807, 0.9019], ["O", 0.9855, 0.4126, 0.7684], ["O", 0.3366, 0.6666, 0.9632], ["O", 0.9098, 0.9974, 0.8964], ["O", 0.6836, 0.3569, 0.9634], ["Ho", 0.1505, 0.6237, 0.6734], ["Ho", 0.0679, 0.287, 0.799], ["O", 0.8623, 0.0475, 0.7654], ["O", 0.2096, 0.3094, 0.7586], ["O", 0.3711, 0.9198, 0.8206], ["O", 0.6632, 0.9875, 0.8559], ["O", 0.5465, 0.3617, 0.799], ["Ho", 0.1128, 0.087, 0.8661], ["O", 0.0017, 0.6681, 0.7017], ["Zr", 0.9419, 0.8511, 0.8045], ["Ho", 0.5564, 0.3451, 0.8623], ["O", 0.6997, 0.5855, 0.8504], ["O", 0.5128, 0.0046, 0.9608], ["Zr", 0.9211, 0.6299, 0.8587], ["O", 0.8536, 0.1587, 0.6457], ["Ho", 0.9789, 0.6266, 0.7505], ["Zr", 0.9818, 0.8346, 0.6786], ["O", 0.9741, 0.4868, 0.6468], ["O", 0.6217, 0.1277, 0.7729], ["O", 0.8468, 0.6815, 0.6455], ["Ho", 0.5192, 0.3603, 0.749], ["Ho", 0.3028, 0.5574, 0.7526], ["Ho", 0.1134, 0.0778, 0.7494], ["Ho", 0.7128, 0.7994, 0.8655], ["O", 0.9778, 0.673, 0.8077], ["Zr", 0.4731, 0.9977, 0.8623], ["O", 0.5251, 0.5695, 0.7589], ["O", 0.1984, 0.2128, 0.908], ["O", 0.4865, 0.6843, 0.8476], ["Ho", 0.3711, 0.1324, 0.809], ["O", 0.1568, 0.3352, 0.9643], ["O", 0.8371, 0.6781, 0.9646], ["O", 0.7822, 0.7302, 0.7008], ["O", 0.3042, 0.163, 0.6469], ["Ho", 0.6783, 0.016, 0.6774], ["O", 0.5275, 0.3679, 0.7014], ["O", 0.5319, 0.5134, 0.6477], ["O", 0.6506, 0.8328, 0.6472], ["O", 0.8193, 0.4177, 0.8497], ["O", 0.2535, 0.5224, 0.8068], ["Ho", 0.6689, 0.9855, 0.8025], ["O", 0.0683, 0.2706, 0.8515], ["Ho", 0.483, 0.6483, 0.677], ["O", 0.6722, 0.8456, 0.9644], ["O", 0.3426, 0.6806, 0.6463], ["Ho", 0.2754, 0.4976, 0.8601], ["Ho", 0.0491, 0.1801, 0.6725], ["O", 0.5221, 0.8233, 0.77], ["Ho", 0.5078, 0.7807, 0.931], ["O", 0.2195, 0.7279, 0.761], ["Ho", 0.4439, 0.9514, 0.7466], ["Ho", 0.3438, 0.1075, 0.9174], ["Ho", 0.4657, 0.1706, 0.6752], ["Ho", 0.3366, 0.413, 0.9325], ["O", 0.1285, 0.6504, 0.8613], ["O", 0.0895, 0.0222, 0.7025], ["O", 0.9873, 0.9831, 0.6462], ["Ho", 0.8131, 0.2206, 0.7414], ["O", 0.3353, 0.1009, 0.8622], ["O", 0.6541, 0.3252, 0.6476], ["O", 0.9507, 0.826, 0.7597], ["O", 0.8395, 0.1688, 0.9656], ["O", 0.3374, 0.1028, 0.7589], ["Ho", 0.7526, 0.3468, 0.8004], ["Ho", 0.172, 0.7228, 0.9134], ["O", 0.5059, 0.0151, 0.6477], ["O", 0.2778, 0.5694, 0.7053], ["Ho", 0.8403, 0.2249, 0.8626], ["O", 0.5158, 0.5152, 0.9643], ["O", 0.8846, 0.2729, 0.9094], ["Ho", 0.705, 0.8031, 0.7436], ["O", 0.582, 0.1798, 0.8337], ["O", 0.3101, 0.5722, 0.9069], ["O", 0.1131, 0.062, 0.8066], ["Ho", 0.6907, 0.1942, 0.9362], ["O", 0.8457, 0.2094, 0.8133], ["Ho", 0.9395, 0.8477, 0.9278], ["O", 0.6696, 0.7152, 0.9111], ["O", 0.3397, 0.1847, 0.9622], ["O", 0.1505, 0.8094, 0.9603], ["Ho", 0.9935, 0.1739, 0.9312]]}, "structure_after_r2scan": {"lattice_angstrom": [[9.228, 5.328, 0.0], [-9.228, 5.328, 0.0], [0.0, 0.0, 44.93]], "sites_fractional": [["Si", 0.9911, 0.4916, 0.6104], ["Si", 0.1639, 0.8286, 0.6121], ["Si", 0.9953, 0.993, 0.6095], ["Si", 0.1677, 0.3379, 0.6107], ["Si", 0.3347, 0.6674, 0.6095], ["Si", 0.3245, 0.163, 0.611], ["Si", 0.5051, 0.4984, 0.6109], ["Si", 0.6631, 0.8304, 0.6108], ["Si", 0.5007, 0.9994, 0.6107], ["Si", 0.662, 0.3261, 0.6101], ["Si", 0.8351, 0.667, 0.6087], ["Si", 0.8371, 0.163, 0.6104], ["C", 0.1633, 0.6622, 0.5973], ["C", 0.3308, 0.9971, 0.5976], ["C", 0.1611, 0.1654, 0.5966], ["C", 0.3378, 0.5009, 0.5969], ["C", 0.4992, 0.8334, 0.5959], ["C", 0.4961, 0.3286, 0.5967], ["C", 0.6673, 0.6663, 0.5962], ["C", 0.8304, 0.9945, 0.596], ["C", 0.6686, 0.1642, 0.5965], ["C", 0.8279, 0.4959, 0.5961], ["C", 0.0021, 0.8316, 0.5957], ["C", 0.9993, 0.3316, 0.5958], ["Si", 0.1659, 0.666, 0.5545], ["Si", 0.3325, 0.999, 0.5548], ["Si", 0.1653, 0.1665, 0.5544], ["Si", 0.3344, 0.5001, 0.5544], ["Si", 0.5001, 0.8337, 0.5541], ["Si", 0.4991, 0.3325, 0.5544], ["Si", 0.6665, 0.6667, 0.5541], ["Si", 0.8326, 0.9988, 0.5541], ["Si", 0.6673, 0.1663, 0.5543], ["Si", 0.832, 0.4988, 0.554], ["Si", 0.0009, 0.8333, 0.5538], ["Si", 0.9998, 0.3328, 0.5541], ["C", 0.1667, 0.5, 0.54], ["C", 0.3333, 0.8333, 0.54], ["C", 0.1667, 1.0, 0.54], ["C", 0.3333, 0.3333, 0.54], ["C", 0.5, 0.6667, 0.54], ["C", 0.5, 0.1667, 0.54], ["C", 0.6667, 0.5, 0.54], ["C", 0.8333, 0.8333, 0.54], ["C", 0.6667, 1.0, 0.54], ["C", 0.8333, 0.3333, 0.54], ["C", 0.0, 0.6667, 0.54], ["C", 0.0, 0.1667, 0.54], ["Si", 0.1667, 0.5, 0.4979], ["Si", 0.3333, 0.8333, 0.4979], ["Si", 0.1667, 1.0, 0.4979], ["Si", 0.3333, 0.3333, 0.4979], ["Si", 0.5, 0.6667, 0.4979], ["Si", 0.5, 0.1667, 0.4979], ["Si", 0.6667, 0.5, 0.4979], ["Si", 0.8333, 0.8333, 0.4979], ["Si", 0.6667, 1.0, 0.4979], ["Si", 0.8333, 0.3333, 0.4979], ["Si", 0.0, 0.6667, 0.4979], ["Si", 0.0, 0.1667, 0.4979], ["C", 0.1667, 0.6667, 0.4838], ["C", 0.3333, 0.0, 0.4838], ["C", 0.1667, 0.1667, 0.4838], ["C", 0.3333, 0.5, 0.4838], ["C", 0.5, 0.8333, 0.4838], ["C", 0.5, 0.3333, 0.4838], ["C", 0.6667, 0.6667, 0.4838], ["C", 0.8333, 0.0, 0.4838], ["C", 0.6667, 0.1667, 0.4838], ["C", 0.8333, 0.5, 0.4838], ["C", 0.0, 0.8333, 0.4838], ["C", 0.0, 0.3333, 0.4838], ["Si", 0.1667, 0.6667, 0.4418], ["Si", 0.3333, 0.0, 0.4418], ["Si", 0.1667, 0.1667, 0.4418], ["Si", 0.3333, 0.5, 0.4418], ["Si", 0.5, 0.8333, 0.4418], ["Si", 0.5, 0.3333, 0.4418], ["Si", 0.6667, 0.6667, 0.4418], ["Si", 0.8333, 0.0, 0.4418], ["Si", 0.6667, 0.1667, 0.4418], ["Si", 0.8333, 0.5, 0.4418], ["Si", 0.0, 0.8333, 0.4418], ["Si", 0.0, 0.3333, 0.4418], ["C", 1.0, 0.5, 0.4279], ["C", 0.1667, 0.8333, 0.4279], ["C", 0.0, 0.0, 0.4279], ["C", 0.1667, 0.3333, 0.4279], ["C", 0.3333, 0.6667, 0.4279], ["C", 0.3333, 0.1667, 0.4279], ["C", 0.5, 0.5, 0.4279], ["C", 0.6667, 0.8333, 0.4279], ["C", 0.5, 1.0, 0.4279], ["C", 0.6667, 0.3333, 0.4279], ["C", 0.8333, 0.6667, 0.4279], ["C", 0.8333, 0.1667, 0.4279], ["Si", 1.0, 0.5, 0.3858], ["Si", 0.1667, 0.8333, 0.3858], ["Si", 0.0, 0.0, 0.3858], ["Si", 0.1667, 0.3333, 0.3858], ["Si", 0.3333, 0.6667, 0.3858], ["Si", 0.3333, 0.1667, 0.3858], ["Si", 0.5, 0.5, 0.3858], ["Si", 0.6667, 0.8333, 0.3858], ["Si", 0.5, 1.0, 0.3858], ["Si", 0.6667, 0.3333, 0.3858], ["Si", 0.8333, 0.6667, 0.3858], ["Si", 0.8333, 0.1667, 0.3858], ["C", 0.1667, 0.6667, 0.3717], ["C", 0.3333, 0.0, 0.3717], ["C", 0.1667, 0.1667, 0.3717], ["C", 0.3333, 0.5, 0.3717], ["C", 0.5, 0.8333, 0.3717], ["C", 0.5, 0.3333, 0.3717], ["C", 0.6667, 0.6667, 0.3717], ["C", 0.8333, 0.0, 0.3717], ["C", 0.6667, 0.1667, 0.3717], ["C", 0.8333, 0.5, 0.3717], ["C", 0.0, 0.8333, 0.3717], ["C", 0.0, 0.3333, 0.3717], ["H", 0.1667, 0.6667, 0.3479], ["H", 0.3333, 0.0, 0.3479], ["H", 0.1667, 0.1667, 0.3479], ["H", 0.3333, 0.5, 0.3479], ["H", 0.5, 0.8333, 0.3479], ["H", 0.5, 0.3333, 0.3479], ["H", 0.6667, 0.6667, 0.3479], ["H", 0.8333, 0.0, 0.3479], ["H", 0.6667, 0.1667, 0.3479], ["H", 0.8333, 0.5, 0.3479], ["H", 0.0, 0.8333, 0.3479], ["H", 0.0, 0.3333, 0.3479], ["Si", 0.0006, 0.5019, 0.0078], ["Si", 0.1674, 0.8397, 0.9976], ["Si", 0.9995, 0.9998, 0.0001], ["Si", 0.1676, 0.332, 0.9986], ["Si", 0.3317, 0.6681, 0.9973], ["Si", 0.3353, 0.1701, 0.9993], ["Si", 0.5042, 0.5058, 0.9991], ["Si", 0.6672, 0.8374, 0.9987], ["Si", 0.4997, 0.0036, 0.9976], ["Si", 0.6703, 0.3365, 0.9999], ["Si", 0.837, 0.6729, 0.0005], ["Si", 0.8328, 0.1637, 0.0006], ["C", 0.1675, 0.6709, 0.0127], ["C", 0.3342, 0.0023, 0.0129], ["C", 0.1673, 0.1677, 0.0137], ["C", 0.3336, 0.5018, 0.0123], ["C", 0.4979, 0.8354, 0.0124], ["C", 0.5034, 0.3377, 0.0132], ["C", 0.6687, 0.6704, 0.0136], ["C", 0.8339, 0.0003, 0.0145], ["C", 0.6673, 0.1681, 0.0133], ["C", 0.8343, 0.5032, 0.0146], ["C", 0.0028, 0.8359, 0.0142], ["C", 0.0012, 0.3341, 0.0136], ["Si", 0.1676, 0.6684, 0.0563], ["Si", 0.3332, 0.0003, 0.0552], ["Si", 0.1671, 0.1667, 0.0556], ["Si", 0.334, 0.5003, 0.0551], ["Si", 0.4996, 0.8336, 0.0549], ["Si", 0.5003, 0.3338, 0.0555], ["Si", 0.6669, 0.6678, 0.0556], ["Si", 0.8328, 0.9992, 0.056], ["Si", 0.6656, 0.1658, 0.0556], ["Si", 0.8327, 0.5004, 0.057], ["Si", 0.0008, 0.8344, 0.0559], ["Si", 0.0003, 0.3327, 0.0567], ["C", 0.1667, 0.5, 0.0699], ["C", 0.3333, 0.8333, 0.0699], ["C", 0.1667, 1.0, 0.0699], ["C", 0.3333, 0.3333, 0.0699], ["C", 0.5, 0.6667, 0.0699], ["C", 0.5, 0.1667, 0.0699], ["C", 0.6667, 0.5, 0.0699], ["C", 0.8333, 0.8333, 0.0699], ["C", 0.6667, 1.0, 0.0699], ["C", 0.8333, 0.3333, 0.0699], ["C", 0.0, 0.6667, 0.0699], ["C", 0.0, 0.1667, 0.0699], ["Si", 0.1667, 0.5, 0.1121], ["Si", 0.3333, 0.8333, 0.1121], ["Si", 0.1667, 1.0, 0.1121], ["Si", 0.3333, 0.3333, 0.1121], ["Si", 0.5, 0.6667, 0.1121], ["Si", 0.5, 0.1667, 0.1121], ["Si", 0.6667, 0.5, 0.1121], ["Si", 0.8333, 0.8333, 0.1121], ["Si", 0.6667, 1.0, 0.1121], ["Si", 0.8333, 0.3333, 0.1121], ["Si", 0.0, 0.6667, 0.1121], ["Si", 0.0, 0.1667, 0.1121], ["C", 0.1667, 0.6667, 0.1261], ["C", 0.3333, 0.0, 0.1261], ["C", 0.1667, 0.1667, 0.1261], ["C", 0.3333, 0.5, 0.1261], ["C", 0.5, 0.8333, 0.1261], ["C", 0.5, 0.3333, 0.1261], ["C", 0.6667, 0.6667, 0.1261], ["C", 0.8333, 0.0, 0.1261], ["C", 0.6667, 0.1667, 0.1261], ["C", 0.8333, 0.5, 0.1261], ["C", 0.0, 0.8333, 0.1261], ["C", 0.0, 0.3333, 0.1261], ["Si", 0.1667, 0.6667, 0.1681], ["Si", 0.3333, 0.0, 0.1681], ["Si", 0.1667, 0.1667, 0.1681], ["Si", 0.3333, 0.5, 0.1681], ["Si", 0.5, 0.8333, 0.1681], ["Si", 0.5, 0.3333, 0.1681], ["Si", 0.6667, 0.6667, 0.1681], ["Si", 0.8333, 0.0, 0.1681], ["Si", 0.6667, 0.1667, 0.1681], ["Si", 0.8333, 0.5, 0.1681], ["Si", 0.0, 0.8333, 0.1681], ["Si", 0.0, 0.3333, 0.1681], ["C", 1.0, 0.5, 0.182], ["C", 0.1667, 0.8333, 0.182], ["C", 0.0, 0.0, 0.182], ["C", 0.1667, 0.3333, 0.182], ["C", 0.3333, 0.6667, 0.182], ["C", 0.3333, 0.1667, 0.182], ["C", 0.5, 0.5, 0.182], ["C", 0.6667, 0.8333, 0.182], ["C", 0.5, 1.0, 0.182], ["C", 0.6667, 0.3333, 0.182], ["C", 0.8333, 0.6667, 0.182], ["C", 0.8333, 0.1667, 0.182], ["Si", 1.0, 0.5, 0.2242], ["Si", 0.1667, 0.8333, 0.2242], ["Si", 0.0, 0.0, 0.2242], ["Si", 0.1667, 0.3333, 0.2242], ["Si", 0.3333, 0.6667, 0.2242], ["Si", 0.3333, 0.1667, 0.2242], ["Si", 0.5, 0.5, 0.2242], ["Si", 0.6667, 0.8333, 0.2242], ["Si", 0.5, 1.0, 0.2242], ["Si", 0.6667, 0.3333, 0.2242], ["Si", 0.8333, 0.6667, 0.2242], ["Si", 0.8333, 0.1667, 0.2242], ["C", 0.1667, 0.6667, 0.2382], ["C", 0.3333, 0.0, 0.2382], ["C", 0.1667, 0.1667, 0.2382], ["C", 0.3333, 0.5, 0.2382], ["C", 0.5, 0.8333, 0.2382], ["C", 0.5, 0.3333, 0.2382], ["C", 0.6667, 0.6667, 0.2382], ["C", 0.8333, 0.0, 0.2382], ["C", 0.6667, 0.1667, 0.2382], ["C", 0.8333, 0.5, 0.2382], ["C", 0.0, 0.8333, 0.2382], ["C", 0.0, 0.3333, 0.2382], ["H", 0.1667, 0.6667, 0.262], ["H", 0.3333, 0.0, 0.262], ["H", 0.1667, 0.1667, 0.262], ["H", 0.3333, 0.5, 0.262], ["H", 0.5, 0.8333, 0.262], ["H", 0.5, 0.3333, 0.262], ["H", 0.6667, 0.6667, 0.262], ["H", 0.8333, 0.0, 0.262], ["H", 0.6667, 0.1667, 0.262], ["H", 0.8333, 0.5, 0.262], ["H", 0.0, 0.8333, 0.262], ["H", 0.0, 0.3333, 0.262], ["O", 0.9933, 0.99, 0.9639], ["O", 0.9099, 0.6029, 0.9057], ["Ho", 0.5325, 0.5321, 0.8138], ["O", 0.7703, 0.4068, 0.7561], ["O", 0.7512, 0.7812, 0.8088], ["O", 0.5176, 0.3267, 0.9118], ["Ho", 0.213, 0.6634, 0.8114], ["O", 0.1682, 0.8671, 0.9029], ["Ho", 0.6945, 0.5206, 0.9314], ["O", 0.1709, 0.3532, 0.6469], ["O", 0.5785, 0.8145, 0.7109], ["O", 0.8783, 0.1351, 0.7053], ["O", 0.9606, 0.8107, 0.8519], ["Ho", 0.7062, 0.5019, 0.6752], ["O", 0.5602, 0.1121, 0.896], ["O", 0.5538, 0.0685, 0.709], ["O", 0.1481, 0.8125, 0.6496], ["O", 0.3924, 0.3568, 0.8474], ["O", 0.409, 0.8201, 0.9], ["O", 0.0381, 0.4095, 0.7568], ["O", 0.3171, 0.6664, 0.9612], ["O", 0.919, 0.954, 0.8984], ["O", 0.6945, 0.354, 0.9637], ["Ho", 0.1481, 0.6091, 0.6733], ["Ho", 0.0877, 0.2394, 0.8013], ["O", 0.8991, 0.046, 0.7693], ["O", 0.2241, 0.2737, 0.7596], ["O", 0.3726, 0.8785, 0.8224], ["O", 0.6846, 0.9634, 0.8543], ["O", 0.5373, 0.3202, 0.8009], ["Ho", 0.1259, 0.0443, 0.868], ["O", 0.0224, 0.67, 0.7033], ["Zr", 0.9518, 0.8159, 0.8053], ["Ho", 0.5498, 0.2999, 0.8645], ["O", 0.7059, 0.5534, 0.8491], ["O", 0.5041, 0.0225, 0.9608], ["Zr", 0.9219, 0.5949, 0.8602], ["O", 0.8512, 0.1505, 0.6464], ["Ho", 0.9951, 0.6024, 0.7502], ["Zr", 0.9846, 0.8206, 0.6785], ["O", 0.9731, 0.4812, 0.6464], ["O", 0.6357, 0.1054, 0.7736], ["O", 0.8478, 0.6756, 0.6452], ["Ho", 0.5266, 0.3294, 0.7504], ["Ho", 0.2766, 0.5053, 0.7513], ["Ho", 0.1253, 0.0432, 0.7498], ["Ho", 0.7235, 0.772, 0.8655], ["O", 0.9857, 0.6356, 0.8087], ["Zr", 0.4833, 0.958, 0.8627], ["O", 0.5342, 0.5391, 0.7601], ["O", 0.1961, 0.147, 0.9117], ["O", 0.4899, 0.6559, 0.8474], ["Ho", 0.3778, 0.0849, 0.8088], ["O", 0.1571, 0.3174, 0.9624], ["O", 0.8445, 0.6699, 0.9644], ["O", 0.7818, 0.7114, 0.7008], ["O", 0.3073, 0.1576, 0.647], ["Ho", 0.6768, 0.0048, 0.6784], ["O", 0.5328, 0.348, 0.7031], ["O", 0.5304, 0.508, 0.6479], ["O", 0.6476, 0.8253, 0.6475], ["O", 0.8138, 0.3814, 0.8527], ["O", 0.2526, 0.4804, 0.8074], ["Ho", 0.6988, 0.9722, 0.802], ["O", 0.0745, 0.2229, 0.8521], ["Ho", 0.4784, 0.6429, 0.6765], ["O", 0.6634, 0.8412, 0.963], ["O", 0.3405, 0.6755, 0.6463], ["Ho", 0.2823, 0.4679, 0.8604], ["Ho", 0.0444, 0.1672, 0.6731], ["O", 0.5563, 0.8156, 0.7709], ["Ho", 0.5017, 0.719, 0.9309], ["O", 0.2353, 0.7048, 0.7632], ["Ho", 0.46, 0.923, 0.7465], ["Ho", 0.3488, 0.0463, 0.9262], ["Ho", 0.4641, 0.1546, 0.675], ["Ho", 0.3374, 0.3518, 0.9324], ["O", 0.1279, 0.5999, 0.8626], ["O", 0.0892, 0.0092, 0.7026], ["O", 0.9873, 0.9758, 0.6466], ["Ho", 0.8447, 0.2077, 0.746], ["O", 0.3452, 0.0713, 0.8593], ["O", 0.6479, 0.315, 0.6471], ["O", 0.9598, 0.7972, 0.7605], ["O", 0.8404, 0.1612, 0.9647], ["O", 0.3447, 0.0678, 0.759], ["Ho", 0.7459, 0.3214, 0.8035], ["Ho", 0.1867, 0.6695, 0.9106], ["O", 0.5107, 0.0091, 0.6473], ["O", 0.2783, 0.5522, 0.7045], ["Ho", 0.8545, 0.1987, 0.8608], ["O", 0.5115, 0.5149, 0.9621], ["O", 0.8828, 0.2394, 0.9074], ["Ho", 0.6977, 0.7617, 0.7442], ["O", 0.5943, 0.1419, 0.8344], ["O", 0.2999, 0.5142, 0.9082], ["O", 0.1253, 0.0264, 0.8072], ["Ho", 0.6982, 0.1916, 0.9352], ["O", 0.8763, 0.2165, 0.8104], ["Ho", 0.9847, 0.8324, 0.9303], ["O", 0.6536, 0.6723, 0.9081], ["O", 0.3415, 0.1796, 0.9633], ["O", 0.1679, 0.8454, 0.9611], ["Ho", 0.9874, 0.1395, 0.9311]]}, "definitions": "The barrier for holes is the channel's valence edge less the insulator's, and that for electrons is the insulator's conduction edge less the channel's. By our own rule, the glass's valence edge passes over one filled level for every 20 anions, which in oxides usually puts it 0.2 to 0.7 eV under the highest, and with nitrogen can put it further. Its conduction edge passes over up to as many empty levels that are spread over fewer than ten atoms.", "run_times": ["r²SCAN and HSE06 on the channel's crystal in our DFT code (8 atoms): 8 s on 16 vCPUs (Intel Xeon).", "melt, quench and vibrations of the glass with PET-MAD, 6 runs (97 atoms): 1,484 to 1,736 s each on 4 vCPUs (AMD EPYC).", "r²SCAN relaxation of the glass in our DFT code, 6 runs (97 atoms): 338 to 643 s each on 16 vCPUs (AMD EPYC, Intel Xeon).", "levels of the glass in our DFT code, once with HSE06 and twice with dielectric-dependent PBE0, 6 runs (97 atoms): 226 to 425 s each on 16 vCPUs (AMD EPYC, Intel Xeon).", "melt and quench of the insulator on the channel with PET-MAD, 10 runs (272 atoms): 671 to 1,407 s each on 16 vCPUs (AMD EPYC, Intel Xeon).", "r²SCAN relaxation of the stack in our DFT code, 10 runs (368 atoms): 283 to 632 s each on 16 vCPUs (AMD EPYC, Intel Xeon)."]}